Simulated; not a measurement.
{"formula": "CsHoZnSe3", "space_group": "Cmcm", "property": "band gap", "method": {"name": "HSE06, without phonons or spin–orbit coupling", "program": "our DFT code", "known_error": "In our tests on six semiconductors with 4f electrons in the core, HSE06's gap was narrower than the measured one, mostly an edge of absorption, by 0.35 eV on average and by up to 0.6."}, "notes": ["Real 4f levels can lie within the gap, and absorb light below it.", "Coordinates of k are in the reciprocal axes of the conventional cell.", "The remaining notes are on the crystal's structure and ground state.", "Ho is calculated as trivalent, with its 4f electrons held in the core, so their moment and levels are left out. Its PAW file is pslibrary's, regenerated with an added f projector that was set by agreement with VASP."], "structure": {"cell": {"a": 4.105, "b": 15.796, "c": 10.836}, "sites": [["Cs", "4c", 0, 0.2588, 0.25], ["Ho", "4a", 0, 0, 0], ["Zn", "4c", 0, 0.5407, 0.25], ["Se", "4c", 0, 0.946, 0.25], ["Se", "8f", 0, 0.3813, 0.5572]], "relaxed_in": "r²SCAN+rVV10", "starting_structure": "a measured one from the Crystallography Open Database"}, "values": {"band_gap_eV": 3.03, "gap_type": "indirect", "valence_top_at": "Γ", "conduction_bottom_at": "zone-boundary point k = (0, 1, 0)", "least_direct_gap_eV": 3.11, "least_direct_gap_at": "Γ"}, "ground_state": {"method": "r²SCAN+rVV10", "program": "our DFT code", "energy_above_hull_meV_per_atom": 0, "band_gap_eV": 2.55, "magnetic_order_without_4f_moments": "none"}, "run_times": {"this_property": ["Our DFT code, HSE06 single point with band energies (12 atoms, 48 k-points, bands at 1 k-point): 3.1 min on 16 vCPUs (AMD EPYC)."]}}